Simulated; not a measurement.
{"formula": "K2Pb2USe6", "space_group": "C2/m", "property": "orbital make-up of the electronic states", "method": {"name": "r²SCAN+rVV10, with Löwdin's projections of the states", "program": "our DFT code", "known_error": "In our tests on 61 crystals, our DFT code and VASP agreed within 0.05 eV on a centre and 1 point on a share nine times in ten, but another choice of orbitals often changes a share by 10 to 60% of itself, and typically moves a centre by 0.1 eV, or by 0.3 for an early metal's d and 0.7 for a metal's p."}, "notes": ["Our DFT code projects the states on free atoms' orbitals, made orthogonal by Löwdin's method, and our own script averages over energy, so counts and shares are approximate.", "A shell's centre is the mean energy of the middle 80% of its filled states, over all its element's atoms, and its marks are the means around their 10% and 90% points. Its count includes its share of the bonds, so a formally empty shell has one too.", "Energies are from the valence-band top, and states are counted down to −12 eV, or −17 for K 3p, Pb 6s, Pb 6p, U 6d and Se 4p. A shell may have gaps between its marks, so its centre is a mean and needn't be a level. Weight in a distant band can pull a mark far out, and the centre too.", "In reality the 5f states of U are much changed by spin–orbit coupling and by correlation, which are left out, so their figures are only a rough guide.", "The shares of the highest filled and the lowest empty state are means over any states that are degenerate with them. Those within 0.3 eV can differ, since a flatter band nearby can outweigh that state.", "The rest of the states lies in shells that aren't named, such as most elements' outer s, or in no orbital, as between the atoms. Most metals' empty p shells aren't projected on, so their neighbours' counts and shares take in part of that weight.", "The d shell of U is wide enough to take in part of the neighbours' states, so its weight in the filled states can be too high.", "These states are calculated without spin–orbit coupling, which would split Pb 6p and Se 4p.", "The remaining notes are on the crystal's structure and ground state.", "Without spin–orbit coupling, the gap in r²SCAN+rVV10 of a compound of Pb, Bi or Po can be far wider than the real one, as it is in PbTe and Bi₂Te₃.", "With spin–orbit coupling a gap in r²SCAN+rVV10 is usually too narrow, so it needn't be nearer the real one than the gap without."], "values": {"filled_shells": {"K 3p": {"electrons_per_atom": 6.0, "centre_eV": -13.35, "lower_mark_eV": -13.4, "upper_mark_eV": -13.1}, "Pb 6s": {"electrons_per_atom": 1.9, "centre_eV": -6.62, "lower_mark_eV": -8.8, "upper_mark_eV": -0.6}, "Pb 6p": {"electrons_per_atom": 1.6, "centre_eV": null, "lower_mark_eV": null, "upper_mark_eV": -1.3}, "U 6d": {"electrons_per_atom": 2.9, "centre_eV": null, "lower_mark_eV": null, "upper_mark_eV": -0.9}, "U 5f": {"electrons_per_atom": 2.8, "centre_eV": -0.97, "lower_mark_eV": -1.8, "upper_mark_eV": -0.2}, "Se 4p": {"electrons_per_atom": 4.5, "centre_eV": -1.63, "lower_mark_eV": -3.2, "upper_mark_eV": -0.5}}, "shares_within_0.3_eV_of_the_valence_band_top_percent": {"Se 4p": 56, "U 5f": 25, "Pb 6s": 14, "U 6d": 2, "Pb 6p": 1, "the rest": 1}, "shares_within_0.3_eV_of_the_conduction_band_bottom_percent": {"U 5f": 95, "Se 4p": 3, "Pb 6p": 2, "the rest": 1}, "shares_of_the_highest_filled_state_percent": {"Se 4p": 48, "U 5f": 37, "Pb 6s": 13, "the rest": 1}, "shares_of_the_lowest_empty_state_percent": {"U 5f": 99}}, "structure": {"cell": {"a": 7.486, "b": 12.681, "c": 7.935, "beta": 109.35}, "sites": [["K", "4g", 0, 0.1787, 0], ["Pb", "4h", 0, 0.3319, 0.5], ["U", "2c", 0, 0, 0.5], ["Se", "4i", 0.2203, 0, 0.2929], ["Se", "8j", 0.2249, 0.1499, 0.7097]], "relaxed_in": "r²SCAN+rVV10", "starting_structure": "a calculated one from the Alexandria database"}, "ground_state": {"method": "r²SCAN+rVV10", "program": "our DFT code", "energy_above_hull_meV_per_atom": 57, "magnetic_order": "none"}, "notes_on_the_results": {"notes": ["Part of Pb 6p lies far down, among the s bands, which pull its lower mark down to −11.4 eV, and can pull its centre too, which comes out at −3.32 eV, so neither is given as a value.", "Part of U 6d lies far down, among the s bands, which pull its lower mark down to −12.0 eV, and can pull its centre too, which comes out at −3.91 eV, so neither is given as a value.", "The highest energy at which K 3p holds most of the states is −13.26 eV, and the next band begins 0.45 eV above that."]}, "run_times": {"this_property": ["Our DFT code, r²SCAN+rVV10 single point with density of states (11 atoms, 100 k-points, 648-point k-mesh for the density of states): 60 s on 16 vCPUs (AMD EPYC)."]}}